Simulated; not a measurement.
{"title": "On amorphous ZrF₄, one Zr atom takes 1 Cl in exchange for the surface's halide", "sort": "ligand exchange", "process": "A model of a step in thermal atomic layer etching. Materials and reagents are varied systematically, so this pair needn't be a known or workable etch.", "surface": "amorphous ZrF₄. The reacting atom is one of the top Zr atoms, chosen for its low coordination. It starts with 6 F as neighbours, of which 1 F is terminal.", "notation": "Each energy is that of its equation's right side less the left, so it's negative where energy is released. What isn't in square brackets is a gas.", "series": [{"series": "On fluorides and fluorinated surfaces, a metal atom takes 1 Cl in exchange for the surface's halide", "what_changes": "the surface", "here": "amorphous ZrF₄"}, {"series": "On surfaces of ZrF₄, a metal atom takes 1 Cl in exchange for the surface's halide", "what_changes": "the face or the site", "here": "amorphous ZrF₄"}, {"series": "On amorphous ZrF₄, one Zr atom takes 1 of an anionic ligand in exchange for the surface's halide", "what_changes": "the ligand", "here": "Cl"}, {"series": "On amorphous ZrF₄, one Zr atom takes one Cl after another", "what_changes": "their number", "here": 1}], "method": {"slab": "The slab is the lowest of 16 melts that were quenched within about 25 ps by the learned potential PET-MAD with D3(BJ). Both its sides were relaxed in r²SCAN+rVV10 before its lowest atoms were held. For this record DFT relaxed all but the 29 held atoms of the slab's 105 (Zr₂₁F₈₄), in a periodic cell of 11.80 by 11.80 Å at 90° (1.39 nm²) that is 32.5 Å high.", "dft": "Plane-wave PAW DFT in our DFT code, with a cutoff of 570 eV (around which the plane waves fade out), the Γ point alone, Gaussian smearing of 0.02 eV and a dipole correction. Each gas is one molecule in a box, at the same cutoff. Structures were converged on r²SCAN+rVV10's own forces, to 0.03 eV/Å unless a doubt says otherwise, by our optimiser, in which a learned potential only chooses the next point. Each energy is then a single point with a search for lower electronic states, magnetic ones included. The values in HSE06-D3(BJ), rev-vdW-DF2, RPBE and ωB97M-V are such single points on r²SCAN+rVV10's structures, and not those methods' own minima or saddles. RPBE has no dispersion term, so can put a state that dispersion binds, as it does a large adsorbed molecule, far too high.", "search": "Each changed surface was searched with the potential PET-MAD-S 1.6, learned from r²SCAN without spin, with D3(BJ) added, in 144 to 480 relaxations from random starts, short hot dynamics, ligands placed anew and hops of anions. Only forms in which every ligand is whole and bonded to the reacting atom, and no other metal atom has moved by over 1.6 Å, were counted. Those counts include a deeper search, from new starts and with more moves of anions, for the surface without its Zr atom and 4 F. Molecules' shapes and spins were searched with the learned potential OrbMol-v2. DFT relaxed the lowest one or few of each, and its own lowest is given. A lower form may exist."}, "known_errors": ["This sort missed our check against the temperatures at which chlorosilanes and TiCl₄ begin to etch fluoride powders, which tests only an order. Over 17 cases, the energy of an atom's whole removal from one flat face in r²SCAN+rVV10 put 28 of 38 like pairs (74%) in the measured order, where the mark was 75% and chance gives 50%. Those cases rest on seven slabs, and no other ligand or sort of surface was tested.", "Those repeats were made without any deeper search. On halides, slabs with 1.5 to 2.1 times the atoms changed 12 cases' energies by 0.076 eV on average (2.1% of their mean size), and by at most 0.22. VASP, on the same structures and where it found the same total moments, changed 26 cases' energies by 0.035 eV on average (1.3% of their mean size), and by at most 0.18. A finer k-mesh changed 24 cases' energies by 0.007 eV on average (0.2% of their mean size), and by at most 0.08.", "With two or more ligands on the atom, one search alone can miss a far lower form. ", "Molecules and crystals passed our check of the changes between like cases, against measured or tabulated enthalpies, which include the vibrations that these energies lack. r²SCAN+rVV10's mean errors, with their shares of the enthalpies' mean size, were 0.17 eV (5%) for 19 sublimations of halides, 0.10 eV (9%) for 13 gaseous dimers and adducts, 0.31 eV (33%) for 9 gas reactions that each exchange two to four F for Cl (half of it from InF₃ alone) and 0.33 eV (35%) for 4 reactions that form gaseous acetylacetonates. In the first two groups its values mostly lie above the enthalpies. On r²SCAN+rVV10's structures the four shares were 4, 8, 50 and 52% in HSE06-D3(BJ); 11, 10, 39 and 46% in rev-vdW-DF2; 43, 42, 41 and 53% in RPBE; 4, 5, 35 and 24% in ωB97M-V.", "Energies are electronic ones, extrapolated to no smearing, with no zero-point, thermal or entropy terms and no spin–orbit coupling. They hold for this slab and coverage, and the slab's size wasn't varied for this case.", "These are differences between minima. No barrier was calculated, nor any decomposition of the ligands, and each gas is the one written molecule, though some would condense or form larger ones."], "doubts": ["An amorphous surface has many unlike sites, and this is one site of one small model."], "values": [{"quantity": "energy to take up the last ligand from its acid", "definition": "[the starting surface] + HCl → [the surface with 1 Cl on its Zr atom and 1 F fewer] + HF", "eV": {"r²SCAN+rVV10": 0.26, "HSE06-D3(BJ)": 0.18, "rev-vdW-DF2": 0.28, "RPBE": 0.34, "ωB97M-V": 0.28}, "agreement": "The 4 methods with dispersion agree on the sign, and span 0.10 eV, or 38% of r²SCAN+rVV10's value. RPBE, without dispersion, has the same sign as r²SCAN+rVV10."}, {"quantity": "energy for the atom to leave with its ligands", "definition": "[the surface with 1 Cl on its Zr atom and 1 F fewer] → [the surface without its Zr atom and 4 F] + ZrF₃Cl", "eV": {"r²SCAN+rVV10": 2.91, "HSE06-D3(BJ)": 2.7, "rev-vdW-DF2": 2.34, "ωB97M-V": 2.91}}, {"quantity": "energy for the atom to leave as its plain halide", "definition": "[the starting surface] → [the surface without its Zr atom and 4 F] + ZrF₄", "eV": {"r²SCAN+rVV10": 2.97, "HSE06-D3(BJ)": 2.73, "rev-vdW-DF2": 2.39, "ωB97M-V": 2.97}}, {"quantity": "energy of the whole removal from this site", "definition": "[the starting surface] + HCl → [the surface without its Zr atom and 4 F] + ZrF₃Cl + HF", "eV": {"r²SCAN+rVV10": 3.17, "HSE06-D3(BJ)": 2.88, "rev-vdW-DF2": 2.62, "ωB97M-V": 3.19}}, {"quantity": "energy to take up the last ligand from another reagent", "definition": "[the starting surface] + SiCl₄ → [the surface with 1 Cl on its Zr atom and 1 F fewer] + SiFCl₃", "eV": {"r²SCAN+rVV10": -0.29, "HSE06-D3(BJ)": -0.25, "rev-vdW-DF2": -0.2, "RPBE": -0.12, "ωB97M-V": -0.24}, "agreement": "The 4 methods with dispersion agree on the sign, and span 0.09 eV, or 31% of r²SCAN+rVV10's value. RPBE, without dispersion, has the same sign as r²SCAN+rVV10."}, {"quantity": "energy of the whole removal from this site by that reagent", "definition": "[the starting surface] + SiCl₄ → [the surface without its Zr atom and 4 F] + ZrF₃Cl + SiFCl₃", "eV": {"r²SCAN+rVV10": 2.63, "HSE06-D3(BJ)": 2.44, "rev-vdW-DF2": 2.14, "ωB97M-V": 2.67}}], "states": {"about": "All of these are r²SCAN+rVV10's, unless a key names another method. An atom's number is its place in the cell, and a bonded neighbour is any atom within about 1.3 times the sum of the covalent radii. A slab's gap and edges are those of the whole thin slab at its k-points, surface states and underside included, so they aren't the material's own. Where a molecule has no bound empty level, its LUMO is a state of its box. The dipole is the whole cell's, and is positive where its positive end is on top. Numbers differ from state to state. Positions are those of the reacting atom, its ligands and their bonded neighbours, or of the atoms around a vacancy, with the vacuum along +z.", "each": [{"state": "the starting surface", "formula": "Zr₂₁F₈₄", "bonded_neighbours_Å": {"Zr91": "F26 1.87, F61 2.02, F31 2.03, F56 2.04, F35 2.05, F71 2.12"}, "bonds_that_tie_it_to_the_surface_Å": {"Zr91": [2.02, 2.03, 2.04, 2.05, 2.12]}, "bader_charges_e": {"Zr91": 2.89}, "gap_eV": {"r²SCAN+rVV10": 5.57, "HSE06-D3(BJ)": 7.06}, "band_edges_from_the_vacuum_eV": {"r²SCAN+rVV10": {"highest_filled": -10.66, "lowest_empty": -5.09}, "HSE06-D3(BJ)": {"highest_filled": -11.84, "lowest_empty": -4.78}}, "dipole_e_Å": -0.31, "positions_Å": "F26 0.28 5.49 17.56; F31 -1.58 5.10 15.17; F35 2.39 5.20 15.39; F56 0.40 7.38 15.39; F61 0.55 3.36 15.47; F71 0.56 5.50 13.59; Zr91 0.37 5.36 15.69"}, {"state": "the surface with 1 Cl on its Zr atom and 1 F fewer", "formula": "Zr₂₁ClF₈₃", "other_starts_relaxed_by_dft_lie_higher_by_eV": [0.0, 0.18, 0.35], "bonded_neighbours_Å": {"Zr90": "F60 2.02, F30 2.03, F55 2.04, F34 2.05, F70 2.11, Cl105 2.32"}, "bonds_that_tie_it_to_the_surface_Å": {"Zr90": [2.02, 2.03, 2.04, 2.05, 2.11]}, "ligands'_bonds_to_metal_atoms_Å": ["Cl: Cl105–Zr90 2.32"], "rise_from_its_starting_place_Å": 0.0, "bader_charges_e": {"Zr90": 2.79, "Cl105": -0.57}, "gap_eV": {"r²SCAN+rVV10": 4.57, "HSE06-D3(BJ)": 5.57}, "band_edges_from_the_vacuum_eV": {"r²SCAN+rVV10": {"highest_filled": -9.6, "lowest_empty": -5.03}, "HSE06-D3(BJ)": {"highest_filled": -10.28, "lowest_empty": -4.71}}, "dipole_e_Å": -0.26, "positions_Å": "F30 -1.58 5.11 15.17; F34 2.38 5.20 15.38; F55 0.40 7.37 15.36; F60 0.55 3.37 15.46; F70 0.55 5.49 13.59; Zr90 0.37 5.36 15.69; Cl105 0.26 5.53 18.00"}, {"state": "HCl", "formula": "HCl", "bonded_neighbours_Å": {"H1": "Cl2 1.28"}, "bader_charges_e": {"H1": 0.29, "Cl2": -0.29}}, {"state": "HF", "formula": "HF", "bonded_neighbours_Å": {"H1": "F2 0.92"}, "bader_charges_e": {"H1": 0.72, "F2": -0.72}}, {"state": "the surface without its Zr atom and 4 F", "formula": "Zr₂₀F₈₀", "other_starts_relaxed_by_dft_lie_higher_by_eV": [0.04, 0.15, 0.18, 0.2], "bonded_neighbours_Å": {"F26": "Zr81 1.88", "F67": "Zr86 2.07, Zr82 2.27", "Zr81": "F26 1.88, F5 2.03, F22 2.06, F23 2.13, F55 2.13, F24 2.14, F15 2.39", "Zr82": "8 F at 1.87 to 2.27", "Zr86": "8 F at 2.04 to 2.71", "F34": "Zr90 1.88", "Zr100": "F20 1.88, F30 1.91, F47 2.07, F39 2.08, F45 2.10, F68 2.21", "Zr91": "F40 1.86, F33 2.06, F15 2.08, F19 2.12, F18 2.14, F1 2.26, F58 2.27"}, "gap_eV": {"r²SCAN+rVV10": 5.75, "HSE06-D3(BJ)": 7.24}, "dipole_e_Å": -0.05, "positions_Å": "F26 10.08 4.78 15.34; F34 16.35 15.96 15.55; F67 12.20 6.80 13.77; Zr81 9.21 3.91 13.92; Zr82 11.97 9.03 14.14; Zr86 11.76 6.28 11.81; Zr91 7.92 8.02 14.15; Zr100 13.15 12.91 14.83"}, {"state": "ZrF₃Cl", "formula": "ZrClF₃", "bonded_neighbours_Å": {"Zr1": "F3 1.89, F2 1.89, F4 1.89, Cl5 2.35"}, "bader_charges_e": {"Zr1": 2.67, "F2": -0.68, "F3": -0.68, "F4": -0.68, "Cl5": -0.63}, "homo_lumo_gap_eV": {"r²SCAN+rVV10": 6.4, "HSE06-D3(BJ)": 7.4}, "positions_Å": "Zr1 8.05 7.89 7.86; F2 6.48 6.85 8.05; F3 9.53 6.72 7.70; F4 7.91 8.92 6.28; Cl5 8.32 9.29 9.72"}, {"state": "ZrF₄", "formula": "ZrF₄", "bonded_neighbours_Å": {"Zr1": "F5 1.90, F3 1.90, F2 1.90, F4 1.90"}, "bader_charges_e": {"Zr1": 2.75, "F5": -0.69}}, {"state": "SiCl₄", "formula": "SiCl₄", "bonded_neighbours_Å": {"Si1": "Cl3 2.02, Cl2 2.02, Cl5 2.02, Cl4 2.02"}, "bader_charges_e": {"Si1": 3.03, "Cl5": -0.76}}, {"state": "SiFCl₃", "formula": "SiCl₃F", "bader_charges_e": {"Si1": 3.14, "F2": -0.86, "Cl5": -0.76}}]}, "run_times": ["r²SCAN+rVV10 relaxation in our DFT code, with the learned potential PET-MAD choosing the steps, 15 runs (100 to 105 atoms): 66 to 453 s each on 16 vCPUs (AMD EPYC, Intel Xeon).", "r²SCAN+rVV10 single point in our DFT code, with a search for lower electronic states, 15 runs (100 to 105 atoms): 83 to 688 s each on 16 vCPUs (AMD EPYC, Intel Xeon).", "search for low forms with the learned potential PET-MAD and D3(BJ), 6 runs (100 to 105 atoms): 973 to 4,433 s each on 16 vCPUs (AMD EPYC, Intel Xeon).", "rev-vdW-DF2 single point in our DFT code, with a search for lower electronic states, 4 runs (100 to 105 atoms): 84 to 153 s each on 16 vCPUs (AMD EPYC, Intel Xeon).", "RPBE single point in our DFT code, with a search for lower electronic states, 4 runs (100 to 105 atoms): 38 to 93 s each on 16 vCPUs (AMD EPYC, Intel Xeon).", "HSE06-D3(BJ) single point in our DFT code, with a search for lower electronic states, 4 runs (100 to 105 atoms): 17 to 18 s each on one H100.", "ωB97M-V single point in our DFT code, with a search for lower electronic states, 4 runs (100 to 105 atoms): 43 to 83 s each on one H100.", "search for a molecule's low forms with the learned potential OrbMol-v2, 6 runs (2 to 5 atoms): 9 to 18 s each on 8 vCPUs (AMD EPYC, Intel Xeon).", "r²SCAN+rVV10 relaxation of a molecule in our DFT code, with the learned potential OrbMol-v2 choosing the steps, 6 runs (2 to 5 atoms): 12 to 17 s each on 16 vCPUs (AMD EPYC).", "r²SCAN+rVV10 single point of a molecule in our DFT code, with a search for lower electronic states, 6 runs (2 to 5 atoms): 31 to 48 s each on 8 vCPUs (AMD EPYC).", "rev-vdW-DF2 single point of a molecule in our DFT code, with a search for lower electronic states, 6 runs (2 to 5 atoms): 18 to 26 s each on 8 vCPUs (AMD EPYC).", "RPBE single point of a molecule in our DFT code, with a search for lower electronic states, 6 runs (2 to 5 atoms): 9 to 12 s each on 8 vCPUs (AMD EPYC).", "HSE06-D3(BJ) single point of a molecule in our DFT code, with a search for lower electronic states, 4 runs (2 to 5 atoms): 17 to 28 s each on 8 vCPUs (AMD EPYC).", "ωB97M-V single point of a molecule in our DFT code, with a search for lower electronic states, 4 runs (2 to 5 atoms): 60 to 99 s each on 8 vCPUs (AMD EPYC).", "HSE06-D3(BJ) single point of a molecule in our DFT code, with a search for lower electronic states, 2 runs (5 atoms): 11 to 12 s each on one H200.", "ωB97M-V single point of a molecule in our DFT code, with a search for lower electronic states, 2 runs (5 atoms): 14 s each on one H200."]}